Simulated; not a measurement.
{"formula": "Mn2ZrF8·6H2O", "space_group": "C2/c", "property": "dielectric response", "method": {"name": "r²SCAN+U+rVV10 (U = 1.7 eV on Mn) finite displacements for the vibrations and the Born charges, by forces and Berry phases, and HSE06 perturbation theory for the electronic permittivity, at 0 K, in its magnetic order", "program": "dft", "known_error": "In our tests of this method on magnetic insulators in which HSE06 gave a value, most of them with a U, the electronic permittivity was typically 5% from the measured one (12 crystals, whose mean errors reached 10%), and the static one typically 7% (15, many measured at room temperature, whose mean errors reached 21%), but no tested crystal was molecular or hydrogen-bonded or was made of layers or chains."}, "notes": ["Perturbation theory here doesn't take r²SCAN with spin, so the electronic permittivity is HSE06's, on the same structure.", "Harmonic stretches of bonds to H lie several per cent above the real ones.", "Any group that turns in the real crystal, and would add to the static permittivity, is held here in one orientation.", "The indices and the reflectance, at normal incidence, hold well below the gap and above the vibrations, and the polarisability is by Clausius and Mossotti's relation. A single permittivity is a mean over directions, and the single index and the reflectance follow from the mean electronic permittivity. The principal indices are listed lowest first, and the birefringence is their spread.", "Tensors have x along a and y in the plane of a and b, and a Born tensor is that of the atom at its site's listed position, with a row for each direction of the field. An element's sites are numbered in the structure's order.", "The listed frequencies are harmonic, at Γ and transverse, with each degenerate set given once. Stability away from Γ wasn't calculated.", "The remaining notes are on the crystal's structure and ground state.", "In our tests on five chlorides and bromides, the gap in r²SCAN with a U was up to 1.5 eV too narrow. We have tested no fluoride, whose gap may be several eV too narrow.", "r²SCAN+U+rVV10 can choose the wrong magnetic order, or give one to a crystal that really has none."], "values": {"static_permittivity": 6.41, "electronic_permittivity": 2.25, "ionic_permittivity": 4.16, "refractive_index": 1.5, "principal_refractive_indices": [1.49, 1.5, 1.507], "birefringence": 0.017, "reflectance_below_the_gap": 0.04, "electronic_polarisability_Å3_per_formula_unit": 18.3, "static_permittivity_tensor": [[6.59, 0, -0.13], [0, 6.75, 0], [-0.13, 0, 5.88]], "electronic_permittivity_tensor": [[2.27, 0, 0.02], [0, 2.25, 0], [0.02, 0, 2.23]], "born_charges_e": [{"site": "Mn", "mean": 2.3, "tensor": [[2.43, 0.17, -0.01], [0.19, 2.37, 0.09], [0, 0.06, 2.11]]}, {"site": "Zr", "mean": 4.54, "tensor": [[4.58, 0, 0.16], [0, 4.6, 0], [0.08, 0, 4.43]]}, {"site": "O1", "mean": -1.17, "tensor": [[-1.18, 0.07, 0.07], [0.1, -1.12, -0.08], [0.12, -0.04, -1.21]]}, {"site": "O2", "mean": -1.13, "tensor": [[-1.21, -0.08, 0.13], [-0.13, -1.09, -0.22], [0.05, -0.21, -1.08]]}, {"site": "O3", "mean": -1.15, "tensor": [[-1.12, 0.05, -0.12], [0.01, -1.1, -0.02], [-0.21, -0.06, -1.23]]}, {"site": "H1", "mean": 0.64, "tensor": [[0.53, -0.04, -0.36], [-0.04, 0.3, 0], [-0.45, -0.01, 1.09]]}, {"site": "H2", "mean": 0.63, "tensor": [[0.35, -0.04, 0.04], [0.01, 0.97, 0.48], [0.07, 0.38, 0.56]]}, {"site": "H3", "mean": 0.62, "tensor": [[1.13, -0.12, -0.07], [-0.11, 0.39, -0.03], [-0.11, -0.03, 0.33]]}, {"site": "H4", "mean": 0.63, "tensor": [[0.49, -0.03, 0.32], [-0.06, 0.37, -0.04], [0.4, 0.02, 1.03]]}, {"site": "H5", "mean": 0.61, "tensor": [[0.93, 0.33, 0.15], [0.36, 0.56, 0.09], [0.19, 0.1, 0.36]]}, {"site": "H6", "mean": 0.62, "tensor": [[0.43, 0.27, 0.1], [0.32, 0.95, 0.2], [0.15, 0.21, 0.47]]}, {"site": "F1", "mean": -1.21, "tensor": [[-1.03, -0.32, -0.13], [-0.28, -1.32, 0.34], [-0.13, 0.34, -1.28]]}, {"site": "F2", "mean": -1.25, "tensor": [[-1.05, -0.2, -0.03], [-0.21, -0.85, -0.31], [0.07, -0.3, -1.84]]}, {"site": "F3", "mean": -1.23, "tensor": [[-1.43, -0.44, -0.05], [-0.39, -1.46, 0.3], [-0.1, 0.22, -0.79]]}, {"site": "F4", "mean": -1.19, "tensor": [[-1.58, 0.18, -0.13], [0.2, -1.27, -0.08], [-0.1, -0.1, -0.73]]}], "infrared_active_frequencies_cm-1": [78, 90, 95, 114, 114, 122, 125, 130, 138, 146, 154, 160, 170, 174, 186, 189, 217, 218, 226, 237, 246, 249, 257, 265, 267, 272, 284, 293, 299, 310, 312, 322, 327, 347, 347, 361, 365, 365, 379, 395, 400, 406, 412, 416, 417, 434, 444, 519, 537, 541, 608, 615, 694, 698, 712, 728, 748, 795, 826, 829, 858, 858, 869, 874, 906, 927, 1620, 1628, 1646, 1648, 1695, 1701, 3312, 3319, 3335, 3345, 3378, 3383, 3424, 3426, 3439, 3456, 3471, 3500], "permittivity_that_each_adds": [0.15, 0.02, 0.09, 0.17, 0.02, 0.02, 0.08, 0.0, 0.34, 0.05, 0.33, 0.02, 0.04, 0.28, 0.14, 0.08, 0.0, 0.31, 0.23, 0.0, 0.06, 0.05, 0.0, 0.04, 0.07, 0.01, 0.01, 0.0, 0.0, 0.07, 0.07, 0.01, 0.03, 0.07, 0.01, 0.08, 0.03, 0.23, 0.05, 0.11, 0.04, 0.0, 0.01, 0.09, 0.15, 0.07, 0.03, 0.0, 0.0, 0.0, 0.0, 0.0, 0.04, 0.01, 0.05, 0.01, 0.04, 0.05, 0.01, 0.02, 0.0, 0.03, 0.02, 0.0, 0.0, 0.0, 0.01, 0.0, 0.0, 0.0, 0.0, 0.0, 0.03, 0.0, 0.01, 0.01, 0.0, 0.01, 0.02, 0.01, 0.01, 0.0, 0.0, 0.0], "other_optical_frequencies_cm-1": [41, 46, 84, 87, 97, 101, 107, 107, 116, 127, 136, 142, 147, 160, 161, 173, 182, 192, 208, 216, 218, 227, 233, 242, 248, 254, 257, 263, 267, 282, 291, 293, 296, 310, 311, 325, 330, 347, 363, 368, 370, 388, 391, 394, 401, 418, 424, 433, 438, 474, 522, 568, 571, 631, 634, 694, 701, 746, 748, 804, 810, 813, 821, 847, 849, 870, 875, 951, 955, 1631, 1632, 1663, 1664, 1685, 1690, 3302, 3304, 3354, 3358, 3379, 3379, 3411, 3411, 3430, 3440, 3455, 3456], "highest_polar_longitudinal_frequency_cm-1": 3508}, "structure": {"cell": {"a": 11.174, "b": 8.061, "c": 12.487, "beta": 111.44}, "sites": [["Mn", "8f", 0.1784, 0.1101, 0.2131], ["Zr", "4e", 0, 0.7652, 0.25], ["O", "8f", 0.0384, 0.2996, 0.1075], ["O", "8f", 0.1868, 0.2231, 0.3678], ["O", "8f", 0.2001, 0.0222, 0.0572], ["H", "8f", 0.0495, 0.3104, 0.0332], ["H", "8f", 0.0624, 0.4075, 0.1463], ["H", "8f", 0.1073, 0.2397, 0.3829], ["H", "8f", 0.1297, 0.0267, 0.982], ["H", "8f", 0.2256, 0.4202, 0.9503], ["H", "8f", 0.2365, 0.325, 0.396], ["F", "8f", 0.0042, 0.0285, 0.8565], ["F", "8f", 0.0883, 0.3202, 0.9189], ["F", "8f", 0.1155, 0.4316, 0.7299], ["F", "8f", 0.1906, 0.1447, 0.7892]], "relaxed_in": "r²SCAN+U+rVV10 (U = 1.7 eV on Mn)", "starting_structure": "a calculated one from the Materials Project"}, "ground_state": {"method": "r²SCAN+U+rVV10", "program": "dft", "energy_above_hull_meV_per_atom": 0, "magnetic_order": "antiferromagnetic"}, "notes_on_the_results": {"notes": ["Light that passes straight through the layers has indices of 1.500 and 1.505, which differ by 0.005.", "For a field straight across the layers the static permittivity is 5.88. Of the 4.16 that the ions add to the mean permittivity, 0.34 comes from the vibration at 138 cm⁻¹ (kinetic energy 37% O, 29% F and 27% Mn). The lowest vibration that adds 0.1 or more is at 78 cm⁻¹ (50% F, 30% Mn and 15% O), and adds 0.15. The polar vibrations' mean frequency, weighted by what each adds and taken over inverse squares, is 177 cm⁻¹.", "The lowest optical vibration's kinetic energy is 36% F, 26% Mn, 19% Zr and 17% O, and the highest one's 93% H.", "The structure's symmetry forbids piezoelectricity.", "For comparison, the crystal was relaxed again and calculated wholly in PBEsol, with a U of 3.9 eV on Mn, without dispersion forces. Its volume there is 0.6% larger. Its gap on the k-mesh is then 4.25 eV. That gives a mean electronic permittivity of 2.44 and a static one of 7.18, with the lowest vibration at 47 cm⁻¹. That relaxation, and any run in PBEsol with phonons or Berry phases, count in this record's times, but not in its values."]}, "run_times": {"this_property": ["r²SCAN+U+rVV10 finite-difference Γ-point phonons with their ground state (58 atoms, 24 k-points, spin-polarised): 39 min on 16 vCPUs (AMD EPYC).", "r²SCAN+U+rVV10 single point with Berry-phase polarisation, 88 runs (58 atoms, 4×4×4 k-mesh, spin-polarised): 31 s to 2.5 min each on 16 vCPUs, summing to 83 min.", "HSE06 single point (58 atoms, 9 k-points, spin-polarised): 48 s on 16 vCPUs (AMD EPYC).", "HSE06 DFPT permittivity and Born charges with their ground state (58 atoms, 9 k-points, further k-points of its own for the field's response, spin-polarised): 25 min on 32 vCPUs (Intel Xeon).", "PBEsol+U single point (58 atoms, 24 k-points, spin-polarised): 16 s on 16 vCPUs (AMD EPYC).", "PBEsol+U relaxation, 2 runs (58 atoms, spin-polarised): 64 s (72 k-points, 2 steps) and 2.0 min (24 k-points, 10 steps) on 16 vCPUs (Intel Xeon).", "PBEsol+U single point with band energies (58 atoms, 72 k-points, bands at 55 k-points, spin-polarised): 61 s on 16 vCPUs (AMD EPYC).", "PBEsol+U single point with band energies (58 atoms, 72 k-points, bands at 21 k-points, spin-polarised): 7.1 min on 4 vCPUs (Intel Xeon Platinum 8124M).", "PBEsol+U DFPT Γ-point phonons, permittivity and Born charges with their ground state (58 atoms, 24 k-points, further k-points of its own for the field's response, spin-polarised): 6.2 min on 16 vCPUs (AMD EPYC).", "Together these used 49 vCPU-hours."]}}